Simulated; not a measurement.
{"formula": "La2Au3ZnIn4", "space_group": "P-4m2", "property": "electric field gradients and quadrupole couplings", "method": {"name": "r²SCAN", "program": "dft", "known_error": "In our tests on 74 crystals, 83 quadrupole couplings of various elements lay typically 10% from the measured ones, and within 25% four times in five, though small ones can be far off."}, "notes": ["Spin–orbit coupling is left out, which can move the gradients at and beside Au and In. In our tests it moved some heavy elements' by next to nothing, and Bi's in Bi₂Se₃ by over half."], "caution": "Some of these results are doubtful; see the notes after them.", "values": {"sites": null}, "structure": {"cell": {"a": 4.557, "c": 11.499}, "sites": [["La", "2g", 0, 0.5, 0.2439], ["Au", "1a", 0, 0, 0], ["Au", "2g", 0, 0.5, 0.6394], ["Zn", "1b", 0.5, 0.5, 0], ["In", "1c", 0.5, 0.5, 0.5], ["In", "1d", 0, 0, 0.5], ["In", "2g", 0, 0.5, 0.8707]], "relaxed_in": "r²SCAN", "starting_structure": "a calculated one from the Alexandria database"}, "ground_state": {"method": "r²SCAN", "program": "dft", "energy_above_hull_meV_per_atom": 22, "magnetic_order": "none"}, "notes_on_the_results": {"notes": ["The gradients are for atoms at rest. Vzz is the tensor's principal value of largest size, in 10²¹ V/m², and η its asymmetry. C_Q is the size of eQVzz/h, for ¹⁹⁷Au, which has spin 3/2 and Q = +547 mb (Stone, IAEA, INDC(NDS)-0833, 2021). A site's number counts its element's sites in the structure's order. None is given as a value, since a gradient at Au didn't settle.", "At Au1, Vzz = −10.6 along c and η = 0, so ¹⁹⁷Au has C_Q = 141 MHz and its NQR line at 70.3 MHz.", "The gradient at Au2 didn't settle, since its Vzz of about −0.67 changes by 0.33 on a coarser mesh of k-points.", "By Löwdin's projections, Au1's d orbitals hold 9.65 electrons, and dxy + dx²−y² − (dxz + dyz)/2 − dz² is +0.03, with z along the axis of Vzz. These counts move charge from anions to cations, so they compare only between sites with like neighbours, and to about 0.03 electron. A positive imbalance makes Vzz more positive, but uneven p orbitals, which aren't counted, often outweigh it.", "Vzz at other sites: La +6.41, Zn −3.47, In1 −5.65, In2 −4.96, In3 −1.57.", "At another element's site that isn't called unsure, a coarser mesh of k-points may change the gradient by up to a quarter, or by 0.04 × 10²¹ V/m² where it is small."]}, "run_times": {"this_property": ["r²SCAN single point with electric field gradients (10 atoms, 1,620 k-points, 800 eV cutoff): 2.0 min on 16 vCPUs (AMD EPYC).", "r²SCAN single point with electric field gradients (10 atoms, 768 k-points, 800 eV cutoff): 3.3 min on 4 vCPUs (AMD EPYC).", "r²SCAN single point (10 atoms, 384 k-points): 47 s on 4 vCPUs (AMD EPYC).", "Together these used 48 vCPU-minutes."]}}